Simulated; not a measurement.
{"formula": "Cs3Tb2TmS6", "space_group": "C2/m", "property": "band gap", "method": {"name": "HSE06, without phonons or spin–orbit coupling", "program": "our DFT code", "known_error": "In our tests on six semiconductors with 4f electrons in the core, HSE06's gap was narrower than the measured one, mostly an edge of absorption, by 0.35 eV on average and by up to 0.6."}, "notes": ["HSE06's band edges were sought on its k-mesh, at points where the ground state's bands lie at or near their edges, and where its own levels pointed to a narrower gap. So a place that symmetry doesn't fix is usually taken from those bands, and is only rough.", "Real 4f levels can lie within the gap, and absorb light below it.", "Coordinates of k are in the reciprocal axes of the conventional cell.", "The remaining notes are on the crystal's structure and ground state.", "Tb and Tm are calculated as trivalent, with their 4f electrons held in the core, so those moments and levels are left out. Their PAW files are pslibrary's, regenerated with an added f projector that was set by agreement with VASP.", "Tm's empty 4f level may really lie below the conduction band, and narrow the gap."], "structure": {"cell": {"a": 7.011, "b": 12.141, "c": 8.351, "beta": 106.26}, "sites": [["Cs", "2a", 0, 0, 0], ["Cs", "4g", 0, 0.3324, 0], ["Tb", "4h", 0, 0.1666, 0.5], ["Tm", "2d", 0, 0.5, 0.5], ["S", "4i", 0.2324, 0, 0.6829], ["S", "8j", 0.2252, 0.3357, 0.6825]], "relaxed_in": "r²SCAN+rVV10", "starting_structure": "a calculated one from the Alexandria database"}, "values": {"band_gap_eV": 2.99, "gap_type": "indirect", "valence_top_at": "Γ", "conduction_bottom_at": "zone-boundary point k = (0, 1, 0)", "least_direct_gap_eV": 3.34, "least_direct_gap_at": "near k = (0.5, 0.39, −0.5)"}, "ground_state": {"method": "r²SCAN+rVV10", "program": "our DFT code", "energy_above_hull_meV_per_atom": 4, "band_gap_eV": 2.4, "magnetic_order_without_4f_moments": "none"}, "run_times": {"this_property": ["Our DFT code, HSE06 single point with band energies (12 atoms, 30 k-points, bands at 5 k-points): 8.0 min on 16 vCPUs (Intel Xeon)."]}}